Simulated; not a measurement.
{"formula": "Ca5Al2P6", "space_group": "Pbam", "property": "infrared spectrum", "method": {"name": "r²SCAN, from the harmonic vibrations at Γ and the Born charges", "program": "dft", "known_error": "In our tests of r²SCAN on 200 measured infrared and Raman lines of 41 crystals, half of the frequencies were within 1.6% and nine in ten within 7%, soft ones worst, but no intensity was compared with a measurement."}, "notes": ["By symmetry, the optical modes are 12Ag + 12B1g + 6B2g + 6B3g, seen in Raman spectra alone; 6B1u + 13B2u + 13B3u, seen in infrared spectra alone; and 7Au, seen in neither.", "Only a few kinds of bond are examined in naming a mode's motion, so it may also stretch others.", "The lines are at their harmonic, transverse frequencies. Stability away from Γ wasn't calculated. Intensities are areas, averaged over directions and for a mole of the formula as it's written. A relative one has the largest as 100, and is null where symmetry forbids the line. Brackets give the direction of the field that is absorbed. Only the main shares of the kinetic energy are given."], "structure": {"cell": {"a": 11.111, "b": 12.765, "c": 4.026}, "sites": [["Ca", "2a", 0, 0, 0], ["Ca", "4g", 0.0891, 0.2536, 0], ["Ca", "4g", 0.1782, 0.5101, 0], ["Al", "4h", 0.1707, 0.7115, 0.5], ["P", "4g", 0.1592, 0.8134, 0], ["P", "4h", 0.0139, 0.4121, 0.5], ["P", "4h", 0.1594, 0.1008, 0.5]], "relaxed_in": "r²SCAN", "starting_structure": "a calculated one from the Alexandria database"}, "values": {"infrared_active_lines": 32, "strongest_line_cm-1": 250, "its_intensity_km_per_mol": 1336, "total_intensity_km_per_mol": 7235, "highest_polar_longitudinal_frequency_cm-1": 431, "lines": [{"frequency_cm-1": 85, "symmetry": "B2g", "relative_intensity": null, "raman_active": true, "kinetic_energy": "Ca 43%, P 42%, Al 15%"}, {"frequency_cm-1": 88, "symmetry": "B3g", "relative_intensity": null, "raman_active": true, "kinetic_energy": "P 49%, Ca 45%"}, {"frequency_cm-1": 89, "symmetry": "Au", "relative_intensity": null, "raman_active": false, "kinetic_energy": "Ca 70%, P 23%"}, {"frequency_cm-1": 92, "symmetry": "Ag", "relative_intensity": null, "raman_active": true, "kinetic_energy": "Ca 40%, P 36%, Al 24%"}, {"frequency_cm-1": 95, "symmetry": "B2u (∥ b)", "relative_intensity": 2, "raman_active": false, "kinetic_energy": "Ca 71%, P 27%"}, {"frequency_cm-1": 103, "symmetry": "B3u (∥ a)", "relative_intensity": 0, "raman_active": false, "kinetic_energy": "Ca 57%, P 33%"}, {"frequency_cm-1": 105, "symmetry": "B1u (∥ c)", "relative_intensity": 2, "raman_active": false, "kinetic_energy": "Ca 91%"}, {"frequency_cm-1": 108, "symmetry": "Ag", "relative_intensity": null, "raman_active": true, "kinetic_energy": "Ca 59%, P 26%"}, {"frequency_cm-1": 110, "symmetry": "Au", "relative_intensity": null, "raman_active": false, "kinetic_energy": "Ca 60%, P 36%"}, {"frequency_cm-1": 124, "symmetry": "B2g", "relative_intensity": null, "raman_active": true, "kinetic_energy": "P 60%, Ca 36%"}, {"frequency_cm-1": 125, "symmetry": "Au", "relative_intensity": null, "raman_active": false, "kinetic_energy": "Ca 69%, P 23%"}, {"frequency_cm-1": 132, "symmetry": "B3g", "relative_intensity": null, "raman_active": true, "kinetic_energy": "P 57%, Al 23%, Ca 20%"}, {"frequency_cm-1": 134, "symmetry": "B1g", "relative_intensity": null, "raman_active": true, "kinetic_energy": "Ca 89%"}, {"frequency_cm-1": 135, "symmetry": "B3u (∥ a)", "relative_intensity": 0, "raman_active": false, "kinetic_energy": "Ca 60%, P 31%"}, {"frequency_cm-1": 144, "symmetry": "B2u (∥ b)", "relative_intensity": 6, "raman_active": false, "kinetic_energy": "Ca 55%, P 29%, Al 16%"}, {"frequency_cm-1": 149, "symmetry": "B3u (∥ a)", "relative_intensity": 1, "raman_active": false, "kinetic_energy": "Ca 48%, P 36%, Al 16%"}, {"frequency_cm-1": 150, "symmetry": "B1u (∥ c)", "relative_intensity": 0, "raman_active": false, "kinetic_energy": "Ca 58%, P 32%"}, {"frequency_cm-1": 151, "symmetry": "Ag", "relative_intensity": null, "raman_active": true, "kinetic_energy": "Ca 80%, P 18%"}, {"frequency_cm-1": 153, "symmetry": "Au", "relative_intensity": null, "raman_active": false, "kinetic_energy": "P 43%, Ca 34%, Al 23%"}, {"frequency_cm-1": 161, "symmetry": "B1u (∥ c)", "relative_intensity": 0, "raman_active": false, "kinetic_energy": "Ca 52%, P 33%, Al 15%"}, {"frequency_cm-1": 161, "symmetry": "B1g", "relative_intensity": null, "raman_active": true, "kinetic_energy": "P 55%, Ca 32%"}, {"frequency_cm-1": 164, "symmetry": "B3g", "relative_intensity": null, "raman_active": true, "kinetic_energy": "Ca 78%, P 19%"}, {"frequency_cm-1": 166, "symmetry": "B2g", "relative_intensity": null, "raman_active": true, "kinetic_energy": "P 43%, Ca 37%, Al 20%"}, {"frequency_cm-1": 167, "symmetry": "B3u (∥ a)", "relative_intensity": 2, "raman_active": false, "kinetic_energy": "Ca 65%, P 33%"}, {"frequency_cm-1": 170, "symmetry": "B2u (∥ b)", "relative_intensity": 1, "raman_active": false, "kinetic_energy": "Ca 62%, P 21%, Al 18%"}, {"frequency_cm-1": 171, "symmetry": "B1g", "relative_intensity": null, "raman_active": true, "kinetic_energy": "P 59%, Al 33%"}, {"frequency_cm-1": 175, "symmetry": "Ag", "relative_intensity": null, "raman_active": true, "kinetic_energy": "P 49%, Ca 31%, Al 19%"}, {"frequency_cm-1": 178, "symmetry": "B2u (∥ b)", "relative_intensity": 30, "raman_active": false, "kinetic_energy": "P 66%, Ca 28%"}, {"frequency_cm-1": 178, "symmetry": "B1g", "relative_intensity": null, "raman_active": true, "kinetic_energy": "P 40%, Ca 31%, Al 28%"}, {"frequency_cm-1": 179, "symmetry": "B3g", "relative_intensity": null, "raman_active": true, "kinetic_energy": "P 55%, Ca 37%"}, {"frequency_cm-1": 181, "symmetry": "B3u (∥ a)", "relative_intensity": 0, "raman_active": false, "kinetic_energy": "Ca 61%, P 38%"}, {"frequency_cm-1": 182, "symmetry": "B2g", "relative_intensity": null, "raman_active": true, "kinetic_energy": "Ca 65%, P 34%"}, {"frequency_cm-1": 194, "symmetry": "B2u (∥ b)", "relative_intensity": 9, "raman_active": false, "kinetic_energy": "Ca 48%, P 46%"}, {"frequency_cm-1": 198, "symmetry": "B1g", "relative_intensity": null, "raman_active": true, "kinetic_energy": "Ca 74%"}, {"frequency_cm-1": 199, "symmetry": "B1u (∥ c)", "relative_intensity": 18, "raman_active": false, "kinetic_energy": "P 71%, Ca 27%"}, {"frequency_cm-1": 201, "symmetry": "B2u (∥ b)", "relative_intensity": 2, "raman_active": false, "kinetic_energy": "Ca 53%, P 29%, Al 17%"}, {"frequency_cm-1": 205, "symmetry": "Ag", "relative_intensity": null, "raman_active": true, "kinetic_energy": "P 48%, Ca 35%, Al 18%"}, {"frequency_cm-1": 206, "symmetry": "B2u (∥ b)", "relative_intensity": 2, "raman_active": false, "kinetic_energy": "Ca 73%"}, {"frequency_cm-1": 208, "symmetry": "Au", "relative_intensity": null, "raman_active": false, "kinetic_energy": "P 56%, Ca 44%"}, {"frequency_cm-1": 209, "symmetry": "B3u (∥ a)", "relative_intensity": 36, "raman_active": false, "kinetic_energy": "P 47%, Ca 39%"}, {"frequency_cm-1": 220, "symmetry": "B3u (∥ a)", "relative_intensity": 20, "raman_active": false, "kinetic_energy": "Ca 56%, P 23%, Al 21%"}, {"frequency_cm-1": 227, "symmetry": "B1g", "relative_intensity": null, "raman_active": true, "kinetic_energy": "Ca 81%, P 19%"}, {"frequency_cm-1": 231, "symmetry": "B3u (∥ a)", "relative_intensity": 10, "raman_active": false, "kinetic_energy": "P 53%, Ca 41%"}, {"frequency_cm-1": 232, "symmetry": "B2u (∥ b)", "relative_intensity": 65, "raman_active": false, "kinetic_energy": "P 56%, Ca 42%"}, {"frequency_cm-1": 236, "symmetry": "B1g", "relative_intensity": null, "raman_active": true, "kinetic_energy": "P 54%, Ca 39%"}, {"frequency_cm-1": 236, "symmetry": "Ag", "relative_intensity": null, "raman_active": true, "kinetic_energy": "Ca 66%, P 32%"}, {"frequency_cm-1": 245, "symmetry": "B2g", "relative_intensity": null, "raman_active": true, "kinetic_energy": "P 82%, Ca 18%"}, {"frequency_cm-1": 246, "symmetry": "B3g", "relative_intensity": null, "raman_active": true, "kinetic_energy": "P 80%, Ca 20%"}, {"frequency_cm-1": 247, "symmetry": "Ag", "relative_intensity": null, "raman_active": true, "kinetic_energy": "P 61%, Ca 37%"}, {"frequency_cm-1": 248, "symmetry": "Au", "relative_intensity": null, "raman_active": false, "kinetic_energy": "P 78%, Ca 21%"}, {"frequency_cm-1": 250, "symmetry": "B1u (∥ c)", "relative_intensity": 100, "raman_active": false, "kinetic_energy": "P 74%, Ca 26%"}, {"frequency_cm-1": 254, "symmetry": "B2u (∥ b)", "relative_intensity": 0, "raman_active": false, "kinetic_energy": "P 68%, Ca 30%"}, {"frequency_cm-1": 257, "symmetry": "B3u (∥ a)", "relative_intensity": 32, "raman_active": false, "kinetic_energy": "P 62%, Ca 38%"}, {"frequency_cm-1": 270, "symmetry": "B1g", "relative_intensity": null, "raman_active": true, "kinetic_energy": "P 66%, Ca 22%"}, {"frequency_cm-1": 271, "symmetry": "Ag", "relative_intensity": null, "raman_active": true, "kinetic_energy": "P 67%, Ca 19%"}, {"frequency_cm-1": 271, "symmetry": "B2u (∥ b)", "relative_intensity": 0, "raman_active": false, "kinetic_energy": "Ca 50%, P 50%"}, {"frequency_cm-1": 283, "symmetry": "B3u (∥ a)", "relative_intensity": 25, "raman_active": false, "kinetic_energy": "P 64%, Ca 36%"}, {"frequency_cm-1": 289, "symmetry": "Ag", "relative_intensity": null, "raman_active": true, "kinetic_energy": "P 62%, Ca 23%"}, {"frequency_cm-1": 292, "symmetry": "B3u (∥ a)", "relative_intensity": 28, "raman_active": false, "kinetic_energy": "Ca 41%, Al 37%, P 23%", "motion": "stretches Al–P"}, {"frequency_cm-1": 303, "symmetry": "B1g", "relative_intensity": null, "raman_active": true, "kinetic_energy": "P 89%"}, {"frequency_cm-1": 310, "symmetry": "B2u (∥ b)", "relative_intensity": 6, "raman_active": false, "kinetic_energy": "P 40%, Al 30%, Ca 29%"}, {"frequency_cm-1": 328, "symmetry": "B2u (∥ b)", "relative_intensity": 3, "raman_active": false, "kinetic_energy": "P 79%"}, {"frequency_cm-1": 331, "symmetry": "B3u (∥ a)", "relative_intensity": 4, "raman_active": false, "kinetic_energy": "P 79%"}, {"frequency_cm-1": 341, "symmetry": "Ag", "relative_intensity": null, "raman_active": true, "kinetic_energy": "P 65%, Al 30%", "motion": "stretches Al–P"}, {"frequency_cm-1": 348, "symmetry": "B1g", "relative_intensity": null, "raman_active": true, "kinetic_energy": "P 56%, Al 32%", "motion": "stretches Al–P"}, {"frequency_cm-1": 383, "symmetry": "Au", "relative_intensity": null, "raman_active": false, "kinetic_energy": "Al 59%, P 41%", "motion": "stretches Al–P"}, {"frequency_cm-1": 383, "symmetry": "B3g", "relative_intensity": null, "raman_active": true, "kinetic_energy": "Al 60%, P 40%", "motion": "stretches Al–P"}, {"frequency_cm-1": 383, "symmetry": "B1u (∥ c)", "relative_intensity": 69, "raman_active": false, "kinetic_energy": "Al 60%, P 40%", "motion": "stretches Al–P"}, {"frequency_cm-1": 385, "symmetry": "B2g", "relative_intensity": null, "raman_active": true, "kinetic_energy": "Al 60%, P 40%", "motion": "stretches Al–P"}, {"frequency_cm-1": 405, "symmetry": "Ag", "relative_intensity": null, "raman_active": true, "kinetic_energy": "P 59%, Al 37%", "motion": "stretches Al–P"}, {"frequency_cm-1": 406, "symmetry": "B3u (∥ a)", "relative_intensity": 32, "raman_active": false, "kinetic_energy": "Al 63%, P 36%", "motion": "stretches Al–P"}, {"frequency_cm-1": 408, "symmetry": "B1g", "relative_intensity": null, "raman_active": true, "kinetic_energy": "P 95%", "motion": "stretches P–P"}, {"frequency_cm-1": 415, "symmetry": "Ag", "relative_intensity": null, "raman_active": true, "kinetic_energy": "P 76%, Al 24%", "motion": "stretches P–P and Al–P"}, {"frequency_cm-1": 417, "symmetry": "B2u (∥ b)", "relative_intensity": 33, "raman_active": false, "kinetic_energy": "Al 63%, P 33%", "motion": "stretches Al–P"}, {"frequency_cm-1": 448, "symmetry": "B1g", "relative_intensity": null, "raman_active": true, "kinetic_energy": "Al 52%, P 44%", "motion": "stretches Al–P"}]}, "ground_state": {"method": "r²SCAN", "program": "dft", "energy_above_hull_meV_per_atom": 12, "magnetic_order": "none"}, "notes_on_the_results": {"notes": ["The Born charges, as means over directions and each element's atoms, are 2.35 for Ca, 2.12 for Al and −2.66 for P. A line's dipole needn't follow from the mean Born charges, since their principal values run from 1.47 to 3.19 for Ca, from 1.72 to 2.48 for Al and from −3.27 to −1.78 for P.", "The remaining notes are on the crystal's structure and ground state.", "At its size, the gap in r²SCAN is typically 20 to 40% too narrow, by our tests, and can be under half the real one."]}, "run_times": {"this_property": ["r²SCAN DFPT Γ-point phonons, permittivity and Born charges with their ground state (26 atoms, 48 k-points, 144-point k-mesh for the density and further k-points of its own for the field's response): 5.3 min on 16 vCPUs (AMD EPYC)."]}}